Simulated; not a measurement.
{"material": "amorphous InGaZnO₄", "defect": "electrons trapped by the film itself, singly and as a closed-shell pair", "method": "These results are calculated by density functional theory, in the hybrid HSE06 unless a key names another functional. The film is modelled by 6 periodic cells, with no surface, which were chosen from 8 for a low energy and a wide gap. First the learned potential PET-MAD-S 1.6 quenched them from the melt at about 60 K/ps, with springs to keep hot anions from pairing. r²SCAN then aged each by keeping whichever of over 100 local disturbances lowered it, and r²SCAN+rVV10 relaxed it to zero stress. Plain r²SCAN then relaxed its atoms once more. Each site is one cell, with the deepest trap that was found in it at each charge. A pair can lie elsewhere than a single carrier, or switch several bonds, so U needn't be one trap's. Our plane-wave PAW DFT code relaxed each charge at fixed volume and spin, first in r²SCAN (500 eV) from distorted starts and from the neighbouring charges' structures, and then in HSE06 (450 eV) from the best of those, at the k-point (¼, ¼, ¼), with Γ too for the band edges. Spin–orbit coupling and zero-point motion are left out. Charged cells have Kumagai and Oba's correction, and vertical levels that of Gake et al., both in our own code, with the film's dielectric constants from perturbation theory in r²SCAN, at Γ in one to three of its cells.", "known_error": "In our tests, mostly on vacancies, H and main-group guests in oxides and nitrides, a site's thermodynamic level in HSE06 moved by 0.05 eV in VASP at the same structures (root mean square), by 0.2 in a cell four times as large, and by 0.2 with 60% more starts, which moved a mean of six sites by 0.1. Most hardly moved, and a few by 1 eV or more. Those starts moved HSE06's vertical levels by 0.4 eV, and formation energies in both HSE06 and r²SCAN by 0.2, apart from two sites in Si₃N₄. Where we compared them, HSE06's gaps of such cells lay from about 1.5 eV under measured ones (SiO₂ and AlN) to about 1 over (Nb₂O₅), so whether a level near an edge is in a real film's gap isn't settled.", "check_against_measurements": "In HSE06, eleven vertical levels in amorphous oxides were 0.9 eV from measured absorption, photoemission and detrapping energies (root mean square), which misses our bar of 0.6, though an absorption also has the attraction that these leave out. The error in a change was 1.2 eV, against 2.1 for predicting none. HSE06's thermodynamic levels in two silicate glasses failed against redox potentials in melts: under 80% of pairs were in order, and changes were worse than predicting none. A melt compensates each charge and these cells don't, and the errors follow the defect's charge, by about 1 eV for each unit.", "definitions": "A level is the Fermi level at which two relaxed charges are equal in energy, whatever barrier lies between them. A vertical level keeps the atoms of its first charge, and has no attraction between electron and hole. Each method's edges are its own highest filled and lowest empty levels of the same cell with nothing added. They can be tail states, and they and the film's own traps can lie on the miscoordinated atoms that a fast quench leaves. U is the level at which a charge gains an electron less that at which it loses one. A carrier counts as spread if under about half of it lies in a sphere of 15 atoms' volume. So small a cell can't hold a shallow, hydrogen-like state. A state with no unpaired electron is spin-restricted. Each method has its own state of each charge, which is the lowest that it found, except that one with a spread carrier has to be 0.7 eV lower to count. Charges that weren't tried can be lower, as the film itself can trap further carriers. A bond is any contact within 0.45 Å of the covalent radii's sum that no third atom bridges at over 80°. An atom's spin or share is that in its Voronoi cell.", "charges_tried": ["0", "−1", "−2"], "site": "2 of 6", "the_host_cells_atoms_by_number_of_bonds_in_r2scan": {"Ga": {"4": 6, "5": 8, "6": 1}, "In": {"5": 10, "6": 5}, "O": {"3": 24, "4": 36}, "Zn": {"4": 9, "5": 6}}, "structure_before_relaxing_made_from_the_r2scan_host": {"lattice_angstrom": [[10.762, 0.066, 0.097], [0.063, 10.805, 0.177], [0.095, 0.18, 10.939]], "positions_angstrom": {"Ga1": [2.59, 1.94, 9.95], "Ga2": [9.46, 5.18, 1.3], "Ga3": [8.39, 5.13, 3.94], "Ga4": [1.26, 4.55, 8.1], "Ga5": [6.29, 9.72, 11.12], "Ga6": [4.01, 0.73, 1.12], "Ga7": [6.74, 2.55, 2.58], "Ga8": [10.68, 6.8, 5.81], "Ga9": [8.2, 8.57, 4.91], "Ga10": [0.87, 7.82, 10.65], "Ga11": [3.27, 10.95, 4.59], "Ga12": [10.82, 9.31, 8.26], "Ga13": [5.03, 8.96, 6.16], "Ga14": [10.84, 10.17, 5.41], "Ga15": [7.65, 3.0, 7.92], "In16": [9.28, 6.02, 9.02], "In17": [0.11, 2.49, 3.29], "In18": [4.53, 4.32, 8.61], "In19": [1.58, 4.73, 0.12], "In20": [3.79, 6.86, 1.08], "In21": [5.02, 1.25, 7.4], "In22": [2.47, 7.81, 7.76], "In23": [6.45, 4.66, 0.59], "In24": [7.12, 6.26, 6.6], "In25": [5.58, 7.35, 9.18], "In26": [9.94, 1.98, 0.24], "In27": [10.5, 1.49, 8.12], "In28": [7.66, 9.73, 8.04], "In29": [9.11, 10.71, 2.88], "In30": [1.54, -0.77, 1.87], "O31": [0.79, 1.58, 9.8], "O32": [6.65, 2.2, 6.33], "O33": [8.01, 4.81, 7.81], "O34": [10.56, 5.55, 7.14], "O35": [3.7, 5.92, 4.23], "O36": [1.93, 3.27, 3.97], "O37": [2.5, 5.78, 7.56], "O38": [8.74, 2.41, 9.47], "O39": [5.19, 3.3, 3.35], "O40": [0.21, 6.23, 1.0], "O41": [3.24, 0.99, 2.78], "O42": [0.17, 4.73, 9.59], "O43": [0.91, 6.65, 4.17], "O44": [9.47, 10.35, 9.03], "O45": [1.7, 10.01, 4.28], "O46": [2.45, 6.85, 10.43], "O47": [6.78, 5.02, 4.88], "O48": [5.78, 6.3, 1.88], "O49": [5.98, 2.78, 8.81], "O50": [10.55, 3.63, 1.44], "O51": [3.52, 1.16, 5.84], "O52": [9.92, 0.97, 4.46], "O53": [4.34, 8.73, 8.19], "O54": [4.11, 3.74, 6.53], "O55": [4.89, 8.53, 10.82], "O56": [5.25, 6.01, 7.52], "O57": [10.02, 9.07, 4.0], "O58": [6.51, 7.97, 5.59], "O59": [0.98, 3.03, 7.03], "O60": [4.65, 9.75, 4.46], "O61": [8.87, 6.41, 2.65], "O62": [7.66, 8.47, 0.38], "O63": [3.41, 2.37, 0.53], "O64": [7.3, 1.08, 3.52], "O65": [8.87, 6.82, 5.34], "O66": [8.54, 0.46, 0.73], "O67": [9.07, 2.29, 6.86], "O68": [7.85, 4.05, 2.41], "O69": [2.81, 10.54, 0.41], "O70": [7.53, 7.61, 8.38], "O71": [5.66, 10.69, 1.51], "O72": [9.84, 4.11, 4.41], "O73": [6.04, 10.35, 6.89], "O74": [6.3, 2.59, 0.79], "O75": [10.92, 0.94, 1.97], "O76": [0.5, 8.24, 6.59], "O77": [1.64, 9.1, 9.21], "O78": [10.29, 7.79, 9.43], "O79": [2.63, 3.78, 9.35], "O80": [3.59, 0.92, 8.82], "O81": [8.37, 5.52, 10.86], "O82": [0.57, 10.71, 7.01], "O83": [2.87, 4.91, 1.76], "O84": [3.44, 7.96, 5.93], "O85": [5.09, 5.59, 10.27], "O86": [6.61, 10.75, 9.64], "O87": [8.71, 9.92, 6.14], "O88": [10.83, 8.96, 1.07], "O89": [7.55, 9.1, 3.23], "O90": [2.63, 8.15, 2.28], "Zn91": [9.31, 9.74, 10.92], "Zn92": [3.38, 3.04, 2.48], "Zn93": [2.5, 2.79, 5.85], "Zn94": [7.36, 7.53, 2.01], "Zn95": [2.01, 5.19, 3.55], "Zn96": [7.1, 1.61, 10.35], "Zn97": [2.75, 7.88, 4.16], "Zn98": [6.07, 10.35, 3.41], "Zn99": [5.56, 3.35, 5.28], "Zn100": [5.35, 5.39, 3.52], "Zn101": [10.04, 3.86, 6.28], "Zn102": [10.63, 7.55, 2.73], "Zn103": [8.13, 1.13, 5.47], "Zn104": [3.49, 9.87, 9.66], "Zn105": [3.84, 5.79, 6.11]}}, "gap_in_hse06_ev": 2.61, "gap_in_r2scan_ev": 1.39, "levels": [{"charges": "0/−1", "above_valence_edge_in_hse06_ev": null, "below_conduction_edge_in_hse06_ev": null, "notes_on_hse06": ["Here there is no value, as a carrier is spread over the cell at charge −1."]}, {"charges": "−1/−2", "above_valence_edge_in_hse06_ev": null, "below_conduction_edge_in_hse06_ev": null, "notes_on_hse06": ["Here there is no value, as a carrier is spread over the cell at charge −1 and −2."]}, {"charges": "0/−2", "above_valence_edge_in_hse06_ev": null, "below_conduction_edge_in_hse06_ev": null, "notes_on_hse06": ["Here there is no value, as a carrier is spread over the cell at charge −2."]}], "states_in_hse06": [{"charge": "0", "unpaired_electrons": 0, "lowest_of_the_charges_tried_at_fermi_levels": "throughout the gap", "unpaired_electrons_tried_in_either_method": [0], "starts": {"HSE06": 1, "r²SCAN": 1}, "largest_force_ev_per_angstrom": 0.016}, {"charge": "−1", "unpaired_electrons": 1, "carriers": "some spread over the cell", "atoms_with_most_spin": [{"atom": "In17", "spin": 0.03, "bonds": "O at 2.08, O at 2.13, O at 2.13, O at 2.15, O at 2.23 Å"}], "unpaired_electrons_tried_in_either_method": [1], "starts": {"HSE06": 6, "r²SCAN": 10}, "largest_force_ev_per_angstrom": 0.009}, {"charge": "−2", "unpaired_electrons": 0, "carriers": "some spread over the cell", "unpaired_electrons_tried_in_either_method": [0], "starts": {"HSE06": 1, "r²SCAN": 25}, "largest_force_ev_per_angstrom": 0.015}]}